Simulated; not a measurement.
{"reaction": "Li(iPr-fmd) → Li + iPr-fmd", "what": "Loss of iPr-fmd from (N,N'-diisopropylformamidinato)lithium as a radical, in the gas", "ligands": {"iPr-fmd": "N,N'-diisopropylformamidinato"}, "about": "Each species is calculated as one uncharged molecule in vacuum, in its lowest form found, whatever its form in a real solid, liquid or vapour. Molecules are chosen to fill series, and some have never been made.", "series": ["Loss of iPr-fmd from M(iPr-fmd) as a radical, in the gas", "Loss of X from LiX as a radical, in the gas"], "method": {"program": "The DFT code, in Gaussian basis sets, with all electrons and scalar relativity (X2C).", "structures": "Shapes, conformers and spins were searched with the learned potential OrbMol-v2. The lowest few of each spin were then relaxed in PBE0-D3(BJ), which also gave the harmonic vibrations. That used x2c-TZVPPall on C and H, and the energies' basis on other atoms.", "energies": "Single points on those structures, each with a search for lower electronic states, in x2c-TZVPPall (quadruple zeta from K on) with added diffuse functions, and with no counterpoise correction. Open shells are unrestricted, and so is a singlet where that lowers it. Each species has the spin that is lowest in ωB97M-V, which is the main method. ωB97M(2) is a double hybrid.", "CCSD(T)": "On restricted Hartree–Fock orbitals, in x2c-TZVPPall, plus MP2's change on going to x2c-QZVPPall with added diffuse functions. Hf to Hg instead have cc-pwCVTZ-PP and cc-pwCVQZ-PP, with core potentials. The valence is correlated, with any shells just under it, and the rest is frozen. It isn't extrapolated to a complete basis.", "thermal_terms": "An ideal gas at 1 bar, of rigid rotors with PBE0-D3(BJ)'s unscaled harmonic vibrations. The entropy of modes under about 100 cm⁻¹ is damped by Grimme's formula. Only one conformer counts, so entropies and free energies of floppy molecules are rough. All the methods share these terms, and the spin–orbit shift.", "charges_and_bond_orders": "Intrinsic charges and spin populations come from the DFT code's own form of intrinsic atomic orbitals, and bond orders are Wiberg–Mayer indices in similar orbitals.", "spin_orbit_coupling": "Only degenerate radicals' first-order lowering is counted, from their PBE0 orbitals, or for a free atom from the DFT code's built-in PBE atom."}, "check_against_measurements": "This reaction counts as unchecked, as the check had too few cases like it. On 36 measured main-group bond enthalpies (nearly all to H, halogens or alkyls, and none of them to Ga or In), ωB97M-V is off by a mean of 10 kJ/mol (3.1%), and passes the marks that were set beforehand.", "check_of_the_search": "Of 139 random reactions that were searched again, with 2.5 times the effort and other random starts, 0 of 263 species and 2 of 32 saddles came out over 4 kJ/mol lower. The largest fall in a barrier was 41 kJ/mol (13%). The reaction enthalpies moved by a mean of 0.1 kJ/mol (0.04%). That leaves out 1 whose repeat hadn't ended.", "products_less_reactants": {"enthalpy_at_298_K_kJ_per_mol": {"ωB97M-V": 385.6, "PBE0-D3(BJ)": 363.5, "r²SCAN-D4": 360.5, "ωB97M(2)": 380.4, "CCSD(T)": 385.3}, "agreement": "The 5 values agree on its sign. They span 25 kJ/mol, or 7% of ωB97M-V's.", "its_parts_kJ_per_mol": {"ωB97M-V electronic energy": 390.0, "spin–orbit shift": 0.0, "PBE0-D3(BJ) zero-point energy": -7.7, "heating to 298 K": 3.4}, "PBE0-D3(BJ)_entropy_at_298_K_J_per_mol_K": 137, "ωB97M-V_Gibbs_energy_at_1_bar_kJ_per_mol": {"298 K": 345, "500 K": 317, "700 K": 288}, "D3(BJ)_dispersion's_part_of_PBE0's_value_kJ_per_mol": 3.7}, "the_broken_bond_in_PBE0-D3(BJ)": {"ligand": "iPr-fmd", "binds": "by 2 of its 2 possible donor atoms", "distances_Å": {"Li–N": [1.886, 1.886]}, "sum_of_those_bonds'_orders": 0.33, "ligand's_intrinsic_charge_e": -0.82, "ligand's_Bader_charge_e": -0.91, "electronic_energy_to_part_the_unrelaxed_fragments_kJ_per_mol": 375, "their_relaxation_afterwards_kJ_per_mol": {"the rest": 0, "the ligand": -8}}, "ceilings_on_the_rate": {"method": "A rough ceiling, as no path was searched: the equilibrium constant, times the rate at which the two products would rejoin if every collision of hard spheres 5 Å across did so, and at most kT/h. A barrier to rejoining, a change of spin or the need to line up makes the real rate lower, perhaps by powers of ten. It's the forward rate alone, in the high-pressure limit, so a small molecule at a reactor's pressure can be far slower, and a surface far faster. The rates aren't checked against measurements, and an error of 10 kJ/mol changes one 8-fold at 300 °C. The methods share their entropies, whose error can be tenfold too, and isn't in the spread.", "200 °C": {"log10_of_the_rate_per_s": {"ωB97M-V": -25.2, "PBE0-D3(BJ)": -22.8, "r²SCAN-D4": -22.4, "ωB97M(2)": -24.6, "CCSD(T)": -25.2}, "spread_across_methods_in_powers_of_ten": 2.8, "in_ωB97M-V": {"set_by": "the products' parting", "ΔH_kJ_per_mol": 386, "log10_of_the_prefactor_of_exp(−ΔH/RT)_per_s": 17.4}}, "300 °C": {"log10_of_the_rate_per_s": {"ωB97M-V": -17.8, "PBE0-D3(BJ)": -15.8, "r²SCAN-D4": -15.5, "ωB97M(2)": -17.3, "CCSD(T)": -17.7}, "spread_across_methods_in_powers_of_ten": 2.3, "in_ωB97M-V": {"set_by": "the products' parting", "ΔH_kJ_per_mol": 386, "log10_of_the_prefactor_of_exp(−ΔH/RT)_per_s": 17.4}}, "400 °C": {"log10_of_the_rate_per_s": {"ωB97M-V": -12.6, "PBE0-D3(BJ)": -10.9, "r²SCAN-D4": -10.6, "ωB97M(2)": -12.2, "CCSD(T)": -12.5}, "spread_across_methods_in_powers_of_ten": 1.9, "in_ωB97M-V": {"set_by": "the products' parting", "ΔH_kJ_per_mol": 386, "log10_of_the_prefactor_of_exp(−ΔH/RT)_per_s": 17.4}}}, "species": [{"species": "Li(iPr-fmd)", "name": "(N,N'-diisopropylformamidinato)lithium", "formula": "C7H15LiN2", "spin": "singlet", "starts_relaxed": {"by the learned potential": 40, "by DFT, until clearly higher": 1}, "in_PBE0-D3(BJ)": {"bonds_to_the_centre": [{"ligand": "iPr-fmd", "count": 1, "binds": "by 2 of its 2 possible donor atoms", "distances_Å": {"Li–N": [1.886, 1.886]}, "sum_of_those_bonds'_orders": 0.33, "ligand's_intrinsic_charge_e": -0.82}], "angles_degrees": {"N–Li–N": [75]}, "centre's_charge_e": {"intrinsic": 0.82, "Bader": 0.91}, "dipole_moment_D": 2.4, "highest_filled_level_eV": -5.14, "orbital_gap_eV": 4.55, "zero_point_energy_kJ_per_mol": 567.7, "entropy_at_298_K_J_per_mol_K": 443, "strongest_harmonic_infrared_bands_[cm⁻¹,km/mol]": [[1380, 238], [1623, 1141], [2958, 132], [3113, 149], [3124, 137]], "atoms_Å": "Li 0.000 0.000 0.000; C 1.630 1.341 -3.322; C 2.079 1.657 -1.901; C 3.439 1.031 -1.617; N 1.103 1.201 -0.949; C 0.517 2.080 -0.164; N -0.380 1.701 0.720; C -0.997 2.695 1.557; C -0.695 2.421 3.025; C -2.501 2.739 1.318; H 2.363 1.682 -4.058; H 1.505 0.261 -3.442; H 0.673 1.817 -3.539; H 2.188 2.750 -1.818; H 4.192 1.369 -2.333; H 3.777 1.285 -0.611; H 3.370 -0.058 -1.684; H 0.783 3.150 -0.249; H -0.588 3.688 1.309; H -1.157 3.169 3.674; H -1.082 1.439 3.309; H 0.381 2.424 3.204; H -2.944 1.766 1.549; H -2.719 2.969 0.274; H -2.984 3.490 1.948"}}, {"species": "Li", "name": "lithium atom", "formula": "Li", "spin": "doublet", "⟨S²⟩_in_ωB97M-V": 0.75, "in_PBE0-D3(BJ)": {"centre's_intrinsic_spin_population": 1.0, "dipole_moment_D": 0.0, "highest_filled_level_eV": -3.81, "orbital_gap_eV": 3.04, "zero_point_energy_kJ_per_mol": 0.0, "entropy_at_298_K_J_per_mol_K": 139, "atoms_Å": "Li 0.000 0.000 0.000"}}, {"species": "iPr-fmd", "name": "the neutral radical of the N,N'-diisopropylformamidinato ligand", "formula": "C7H15N2", "smiles": "CC(C)[N]C=NC(C)C", "spin": "doublet", "⟨S²⟩_in_ωB97M-V": 0.785}], "run_times": ["search over shapes, conformers and spins, with the learned potential OrbMol-v2, 2 runs (24 to 25 atoms): 85 to 97 s each on 4 vCPUs (AMD EPYC, Intel Xeon).", "PBE0-D3(BJ) relaxations and vibrations, in the DFT code, 2 runs (24 to 25 atoms): 145 to 159 s each on 8 vCPUs (AMD EPYC).", "single points in four functionals, with PBE0's charges and bond orders, in the DFT code, 2 runs (24 to 25 atoms): 88 to 172 s each on 8 vCPUs (AMD EPYC).", "PBE0-D3(BJ) relaxations and vibrations, in the DFT code (1 atoms): 8 s on 4 vCPUs (AMD EPYC).", "single points in four functionals, with PBE0's charges and bond orders, in the DFT code (1 atoms): 13 s on 4 vCPUs (AMD EPYC).", "CCSD(T) in a triple-zeta basis, and MP2 in a quadruple-zeta one, in the DFT code (25 atoms): 549 s on 32 vCPUs (AMD EPYC).", "CCSD(T) in a triple-zeta basis, and MP2 in a quadruple-zeta one, in the DFT code (1 atoms): 5 s on 4 vCPUs (AMD EPYC).", "CCSD(T) in a triple-zeta basis, and MP2 in a quadruple-zeta one, in the DFT code (24 atoms): 64 s on one H200.", "PBE0-D3(BJ) single points of the two unrelaxed fragments, in the DFT code (24 atoms): 18 s on 8 vCPUs (Intel Xeon)."]}